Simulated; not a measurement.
{"formula": "HfZr2Rh", "space_group": "P4/mmm", "property": "orbital make-up of the electronic states", "method": {"name": "r²SCAN, with Löwdin's projections of the states", "program": "our DFT code", "known_error": "In our tests on 61 crystals, our DFT code and VASP agreed within 0.05 eV on a centre and 1 point on a share nine times in ten, but another choice of orbitals often changes a share by 10 to 60% of itself, and typically moves a centre by 0.1 eV, or by 0.3 for an early metal's d and 0.7 for a metal's p."}, "notes": ["Our DFT code projects the states on free atoms' orbitals, made orthogonal by Löwdin's method, and our own script averages over energy, so counts and shares are approximate.", "A shell's centre is the mean energy of the middle 80% of its filled states, over all its element's atoms, and its marks are the means around their 10% and 90% points. Its count includes its share of the bonds, so a formally empty shell has one too.", "Energies are from the Fermi level, and states are counted down to −12 eV, or −17 for Hf 5d and Zr 4d. A shell may have gaps between its marks, so its centre is a mean and needn't be a level. Weight in a distant band can pull a mark far out, and the centre too.", "Densities of states are of both spins, and are converged to about 5%, except beside narrow peaks and in dips. Those at the Fermi level are averaged over about 0.1 eV, so beside a steep edge they take in its tail.", "The rest of the states lies in shells that aren't named, such as most elements' outer s, or in no orbital, as between the atoms. Most metals' empty p shells aren't projected on, so their neighbours' counts and shares take in part of that weight.", "These states are calculated without spin–orbit coupling, which would split Hf 5d."], "structure": {"cell": {"a": 3.305, "c": 7.331}, "sites": [["Hf", "1a", 0, 0, 0], ["Zr", "2h", 0.5, 0.5, 0.2795], ["Rh", "1b", 0, 0, 0.5]], "relaxed_in": "r²SCAN", "starting_structure": "a calculated one from the Alexandria database"}, "values": {"filled_shells": {"Hf 5d": {"electrons_per_atom": 3.1, "centre_eV": -1.23, "lower_mark_eV": -3.1, "upper_mark_eV": -0.3}, "Zr 4d": {"electrons_per_atom": 3.0, "centre_eV": -1.91, "lower_mark_eV": -3.9, "upper_mark_eV": -0.3}, "Rh 4d": {"electrons_per_atom": 8.3, "centre_eV": -2.96, "lower_mark_eV": -4.0, "upper_mark_eV": -1.3}}, "states_at_the_fermi_level_per_eV_per_atom": 1.03, "mean_states_per_eV_per_atom_in_ranges_from_the_fermi_level": {"−1.5 to 0 eV": 1.09, "−0.3 to 0 eV": 1.18, "0 to 0.3 eV": 0.84, "0 to 1.5 eV": 0.88}, "shares_at_the_fermi_level_percent": {"Zr 4d": 53, "Hf 5d": 18, "Rh 4d": 14, "the rest": 14}, "states_at_the_fermi_level_per_eV_per_atom_of_its_element": {"Hf 5d": 0.74, "Zr 4d": 1.1, "Rh 4d": 0.6}}, "ground_state": {"method": "r²SCAN", "program": "our DFT code", "energy_above_hull_meV_per_atom": 60, "magnetic_order": "none"}, "notes_on_the_results": {"notes": ["Within 1.5 eV of the Fermi level the density of states, per eV and atom and averaged over about 0.1 eV, is highest (1.87) at the upper end of that range. Within 1.5 eV of the Fermi level it is lowest (0.51) at the lower end of that range."]}, "run_times": {"this_property": ["Our DFT code, r²SCAN single point with density of states (4 atoms, 605 k-points, 3,600-point k-mesh for the density of states): 22 s on 4 vCPUs (AMD EPYC)."]}}